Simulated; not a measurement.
{"formula": "RaSb", "space_group": "P-62m", "property": "relaxed structure and formation energy", "method": {"name": "r²SCAN+rVV10", "program": "dft", "known_error": "On compounds with a large volume per atom in our tests, it missed measured formation enthalpies by 0.06 eV per atom and volumes by 1.7% on average."}, "notes": ["A learned potential took the relaxation's first steps, and DFT finished it. No distortion of lower symmetry was looked for, except any that an order of spins or orbitals brings, so the crystal may be unstable against one.", "The values with spin–orbit coupling rest on a further run, with no atom moved. All the others leave it out.", "The hull is built from a list of measured and predicted phases of these elements, in the same method. Most of those were relaxed by a learned potential and then loosely by DFT, which in a few left the potential's cell as it was.", "A label such as Ra1 counts that element's sites, in the structure's order.", "The formation energy is relative to bcc Ra and rhombohedral Sb.", "Our list of phases has no other structure of this formula, so none was compared.", "Nearly all the compounds of Ra from which the hull is built are copies of like elements' compounds, so a missing competing phase is likelier than usual.", "Radium has no stable isotope, so this crystal is radioactive.", "With spin–orbit coupling a gap in r²SCAN+rVV10 is usually too narrow, so it needn't be nearer the real one than the gap without."], "caution": "Some of these results are doubtful; see the notes after them.", "structure": {"cell": {"a": 9.521, "c": 7.094}, "sites": [["Ra", "3f", 0.3105, 0, 0], ["Ra", "3g", 0.6453, 0, 0.5], ["Sb", "2e", 0, 0, 0.2981], ["Sb", "4h", "1/3", "2/3", 0.2075]], "relaxed_in": "r²SCAN+rVV10", "before_relaxation": {"source": "a guess, made by putting other elements into another crystal's structure, with its cell estimated from like compounds, by learned potentials and a fit to DFT's volumes", "space_group": "P-62m", "cell": {"a": 9.593, "c": 7.134}, "sites": [["Ra", "3f", 0.3182, 0, 0], ["Ra", "3g", 0.6455, 0, 0.5], ["Sb", "2e", 0, 0, 0.2981], ["Sb", "4h", "1/3", "2/3", 0.2164]]}}, "values": {"formation_energy_eV_per_atom": -1.083, "energy_above_hull_meV_per_atom": 13, "cohesive_energy_eV_per_atom": 3.32, "band_gap_eV": 0.41, "gap_is_direct": false, "least_direct_gap_eV": 0.56, "density_g_per_cm3": 6.22, "volume_Å3_per_atom": 46.41, "magnetic_order": "none", "formation_energy_with_spin_orbit_eV_per_atom": -1.089, "band_gap_with_spin_orbit_eV": 0.25, "least_direct_gap_with_spin_orbit_eV": 0.57, "dimensions_of_bonding": 3, "is_polar": false, "nearest_neighbours_Å": {"Sb–Sb": 2.86, "Ra–Sb": 3.6}, "neighbours": {"Ra1": "6 Sb (4 at 3.60 and 2 at 3.63 Å)", "Ra2": "6 Sb (2 at 3.67 and 4 at 3.71 Å)", "Sb1": "1 Sb at 2.86 Å and 6 Ra (3 at 3.63 and 3 at 3.67 Å)", "Sb2": "1 Sb at 2.94 Å and 6 Ra (3 at 3.60 and 3 at 3.71 Å)"}, "lowest_mixture_of_other_formulas": [{"formula": "Ra5Sb4", "space_group": "Cmce", "share_of_atoms": 0.562, "formation_energy_eV_per_atom": -1.175, "structure_is_by_analogy": true}, {"formula": "Ra3Sb4", "space_group": "Fdd2", "share_of_atoms": 0.438, "formation_energy_eV_per_atom": -0.994, "structure_is_by_analogy": true}], "energy_above_that_mixture_meV_per_atom": 13}, "notes_on_the_results": {"notes": ["With a gap as narrow as this crystal's, r²SCAN+rVV10 can put the wrong valley lowest, as it does in Ge.", "The relaxed crystal is itself among the listed phases, one built by analogy with a form of BaSb.", "No moments survive from a start with parallel spins.", "The band gap is indirect, from Γ to A. The least direct gap lies at A.", "In r²SCAN+rVV10, a gap as narrow as this crystal's is often half the real one, or less."]}, "run_times": {"relaxation_and_ground_state": ["The learned potential PET-MAD, first guess at the structure, which DFT may not use (12 atoms): 11 s on 4 vCPUs (AMD EPYC).", "r²SCAN+rVV10 single point, 2 runs (12 atoms, 36 k-points): 31 s and 88 s (spin-polarised) on 4 vCPUs (AMD EPYC).", "r²SCAN+rVV10 relaxation, 2 runs (12 atoms): 77 s (96 k-points, 3 steps) and 2.4 min (36 k-points, 9 steps) on 16 vCPUs.", "r²SCAN+rVV10 single point with band energies (12 atoms, 80 k-points, bands at 35 k-points): 59 s on 16 vCPUs (Intel Xeon).", "r²SCAN+rVV10 single point with band energies (12 atoms, 80 k-points, bands at 6 k-points): 55 s on 4 vCPUs (AMD EPYC).", "r²SCAN+rVV10+SOC single point with band energies, 2 runs (12 atoms, 36 k-points): 2.5 min (bands at 8 k-points) and 6.0 min (with a search for the band edges over many further k-points) on 16 vCPUs (Intel Xeon).", "Together these used 3.7 vCPU-hours."]}}